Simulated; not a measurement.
{"material": "amorphous Hf₁O₁.₇₁N₀.₁₉ on monolayer MoS₂", "family": "amorphous insulators on monolayer channels", "design": {"channel": "MoS2", "host": "Hf", "guest": null, "share": 0.3, "nitrogen": 0.1}, "what": "one periodic stack of amorphous Hf₁O₁.₇₁N₀.₁₉ and monolayer MoS₂, with two interfaces", "formula": "Hf38Mo12H8N8O68S24", "method": "A stack is periodic, with one perfect trigonal prismatic sheet of 12 formula units between the two faces of a film of the insulator. The film was melted and quenched alone by the learned potential PET-MAD, with every mass set to 25 u, and four hydrogens on each face, which extra anions balance (two H₂O in an oxide). Restraints kept it within 21 Å, the anions apart, and each hydrogen on an anion near its face. That potential, with D3's dispersion, laid the sheet on the film and set the stack's height. Then r²SCAN+rVV10 relaxed its atoms for up to about eight steps at Γ, and r²SCAN at one other k-point lined up the sheet and the film's middle by the potentials at their atoms. The insulator's edges are medians over 6 cells of the glass alone, which PET-MAD quenched and r²SCAN relaxed. They are from PBE0 with 1/ε∞ of exact exchange, in one snapshot of PET-MAD's zero-point and 300 K vibrations. The sheet is cut from the 2H crystal, as r²SCAN+rVV10 relaxes that. Its edges are the free sheet's in HSE06, each moved as spin–orbit coupling moves r²SCAN's. The code is our DFT code, but for the crystal, the spin–orbit shifts and the glass's ε∞, which are VASP's.", "check_against_measurements": {"summary": "This method failed its check, against 20 barriers for holes by photoemission on MoS₂ and WS₂ of one or more layers. A change of insulator was 1.31 eV off (root mean square), where 0.5 was allowed and predicting no change gives 1.28. The values were 1.0 eV off, and the worst, one each of TiO₂ and ZnO, 2.5 eV. Three changes of channel on silica were 0.95 eV off, against 0.57. Six conduction edges by internal photoemission were from 0.4 eV too low to 1.4 eV too high. These figures are from before hydrogen was tethered to the anions in the melt. The channel's gap, which the barrier for electrons subtracts, is unchecked, as are the density, the permittivity and the bonds.", "properties": {}}, "caveats": ["The barriers rest on the dipoles of the film's faces, which the potential and the assumed amount of hydrogen set, and the standard errors leave that out. The potential feels no long-range field, and nothing keeps a film unpolarised. So a stack's barriers are for the film's middle, between faces whose own can differ by 2 eV. An insulator that is grown on a sheet may meet it quite differently, and its screening of the sheet's gap isn't included.", "A stack has a gap if r²SCAN gives it over 0.3 eV at its one k-point. The others are averaged in, and the mean is unsound if they are the majority.", "By our own rule, a cell is partly crystallised if its cations' strongest Bragg peak is over half a perfect crystal's. Glassy ones have 0.15 to 0.4 of it, and some lie between.", "The hybrid's gaps of these glasses can miss those of real films by about 2 eV either way. Silica's is 9.9 eV against a measured 8.9 (Afanas'ev and Stesmans, 2000).", "The quick quench leaves defects in some films, such as molecules of water, or silicon with under four anions."], "against_photoemission": "This very pair wasn't compared. In the check's HfO₂ on multilayer MoS₂, the barrier for holes is 0.19 eV above the median of 2 series of measurements (whose values span 0.2 eV). Nitrogen moves the valence edge, and this design may miss by another amount.", "this_stack": {"electron_barrier_ev": 2.329, "hole_barrier_ev": 0.88, "r2scan_gap_at_one_k_point_ev": 1.482}, "mean_of_all_stacks": {"electron_barrier_ev": 2.334, "hole_barrier_ev": 0.873, "percent_with_a_gap": 100.0}, "partly_crystallised": false, "strongest_bragg_peak_of_the_cations": 0.365, "closest_pair_across_without_hydrogen": {"atoms": "S–Hf", "angstrom": 3.0}, "hydrogens_on_no_anion": 0, "oxygens_with_two_or_more_hydrogens": 0, "quench_ps": 14.7, "structure_from_learned_potential": {"lattice_angstrom": [[11.0, 0.0, 0.0], [-5.5, 9.526, 0.0], [0.0, 0.0, 23.652]], "sites_fractional": [["Mo", 0.1305, 0.6611, 0.0665], ["S", 0.7951, 0.3256, 0.0003], ["S", 0.7966, 0.3289, 0.132], ["Mo", 0.2963, 0.9927, 0.0674], ["S", 0.9644, 0.6616, 0.0002], ["S", 0.9627, 0.6609, 0.1312], ["Mo", 0.13, 0.1588, 0.0675], ["S", 0.7949, 0.8261, 0.0024], ["S", 0.8007, 0.8291, 0.1334], ["Mo", 0.2946, 0.4908, 0.068], ["S", 0.9622, 0.1578, 0.0016], ["S", 0.9634, 0.1622, 0.1326], ["Mo", 0.4622, 0.8277, 0.0698], ["S", 0.1311, 0.4934, 0.001], ["S", 0.1266, 0.4916, 0.1313], ["Mo", 0.4633, 0.3266, 0.0673], ["S", 0.1311, 0.9936, 0.001], ["S", 0.1299, 0.9921, 0.1333], ["Mo", 0.6314, 0.66, 0.0695], ["S", 0.2967, 0.3268, 0.0018], ["S", 0.2963, 0.3254, 0.1332], ["Mo", 0.7961, 0.993, 0.0681], ["S", 0.4647, 0.6613, 0.0054], ["S", 0.4588, 0.6555, 0.1355], ["Mo", 0.6294, 0.1601, 0.0675], ["S", 0.2995, 0.8276, 0.0021], ["S", 0.294, 0.827, 0.1339], ["Mo", 0.7969, 0.4938, 0.0658], ["S", 0.463, 0.16, 0.0017], ["S", 0.4625, 0.1601, 0.1331], ["Mo", 0.9644, 0.8277, 0.0665], ["S", 0.6287, 0.4951, 0.0018], ["S", 0.6326, 0.4922, 0.1328], ["Mo", 0.9616, 0.3262, 0.0661], ["S", 0.6284, 0.9912, 0.003], ["S", 0.6311, 0.9957, 0.1345], ["O", 0.9384, 0.5465, 0.7505], ["O", 0.3042, 0.1257, 0.7487], ["O", 0.6297, 0.9051, 0.5225], ["O", 0.9733, 0.1889, 0.6167], ["O", 0.5185, 0.6377, 0.5994], ["Hf", 0.4208, 0.5782, 0.2567], ["Hf", 0.7003, 0.6267, 0.304], ["Hf", 0.5783, 0.5061, 0.4226], ["N", 0.316, 0.7273, 0.5399], ["O", 0.3923, 0.72, 0.3033], ["Hf", 0.9345, 0.6777, 0.5868], ["O", 0.3561, 0.6063, 0.8815], ["O", 0.6755, 0.9171, 0.3742], ["O", 0.1096, 0.8609, 0.5615], ["O", 0.735, 0.4641, 0.4503], ["Hf", 0.1766, 0.3699, 0.7249], ["O", 0.0925, 0.6785, 0.6332], ["Hf", 0.5171, 0.42, 0.5874], ["O", 0.4011, 0.3217, 0.4105], ["O", 0.351, 0.4093, 0.7747], ["Hf", 0.6026, 0.1754, 0.6193], ["O", 0.9349, 0.1219, 0.3381], ["Hf", 0.739, 0.5945, 0.7734], ["O", 0.6074, 0.2576, 0.2676], ["O", 0.0984, 0.7063, 0.4658], ["Hf", 0.0397, 0.2686, 0.275], ["O", 0.6166, 0.3147, 0.5563], ["O", 0.8987, 0.3146, 0.2489], ["O", 0.5322, 0.3033, 0.6538], ["Hf", 0.4511, 0.3306, 0.727], ["O", 0.3615, 0.767, 0.6621], ["O", 0.7614, 0.6842, 0.3903], ["O", 0.0502, 0.1152, 0.7069], ["O", 0.0222, 0.8582, 0.4053], ["Hf", 0.1706, 0.1866, 0.613], ["Hf", 0.2438, 0.2368, 0.4665], ["Hf", 0.1758, 0.6034, 0.3181], ["O", 0.8687, 0.715, 0.5083], ["Hf", 0.4757, 0.7401, 0.3836], ["O", 0.2025, 0.8137, 0.3344], ["O", 0.5924, 0.1352, 0.4728], ["O", 0.6186, 0.5839, 0.7097], ["O", 0.7962, 0.2166, 0.5608], ["O", 0.1881, 0.8434, 0.7175], ["Hf", 0.9216, 0.6298, 0.4216], ["N", 0.9648, 0.5766, 0.3456], ["O", 0.9642, 0.2818, 0.7463], ["O", 0.4387, 0.8945, 0.4228], ["O", 0.6749, 0.035, 0.6403], ["O", 0.083, 0.3963, 0.3441], ["O", 0.7903, 0.2631, 0.3666], ["O", 0.8168, 0.5714, 0.2581], ["O", 0.6969, 0.1141, 0.7465], ["O", 0.1502, 0.4547, 0.5554], ["Hf", 0.076, 0.9427, 0.7169], ["Hf", 0.7121, 0.7452, 0.653], ["O", 0.6344, 0.7289, 0.2461], ["N", 0.4839, 0.4318, 0.2596], ["O", 0.9628, 0.4262, 0.4556], ["N", 0.6435, 0.3801, 0.7691], ["Hf", 0.5414, 0.9286, 0.7104], ["Hf", 0.6422, 0.0825, 0.3984], ["O", 0.6438, 0.436, 0.3489], ["N", 0.3124, 0.3556, 0.6603], ["O", 0.9176, 0.7919, 0.6682], ["Hf", 0.6798, 0.7322, 0.5189], ["O", 0.2677, 0.624, 0.4035], ["Hf", 0.3155, 0.6063, 0.6055], ["Hf", 0.8003, 0.3846, 0.2971], ["Hf", 0.4697, 0.2678, 0.3154], ["O", 0.5649, 0.5122, 0.5095], ["Hf", 0.1337, 0.6339, 0.7172], ["Hf", 0.7946, 0.3333, 0.7463], ["N", 0.1149, 0.6613, 0.2431], ["N", 0.1365, 0.4809, 0.6649], ["O", 0.7984, 0.876, 0.5842], ["O", 0.4843, 0.7986, 0.7741], ["Hf", 0.7606, 0.3236, 0.4959], ["Hf", 0.9783, 0.3874, 0.6045], ["O", 0.1744, 0.3734, 0.4558], ["N", 0.9404, 0.8162, 0.7907], ["O", 0.8248, 0.1425, 0.4597], ["O", 0.8405, 0.908, 0.4716], ["Hf", 0.2667, 0.8894, 0.6261], ["O", 0.3228, 0.2796, 0.5496], ["Hf", 0.8414, 0.057, 0.5372], ["O", 0.4315, 0.0206, 0.5731], ["O", 0.2654, 0.1035, 0.3265], ["Hf", 0.885, 0.9349, 0.3788], ["O", 0.5062, 0.5861, 0.3439], ["Hf", 0.4314, 0.615, 0.8079], ["O", 0.4487, 0.0348, 0.6798], ["Hf", 0.9923, 0.2682, 0.4094], ["O", 0.2153, 0.4687, 0.2564], ["O", 0.7241, 0.596, 0.6019], ["O", 0.6203, 0.6276, 0.8231], ["O", 0.0568, 0.0943, 0.5338], ["O", 0.2282, 0.5552, 0.7675], ["O", 0.9056, 0.4924, 0.5581], ["O", 0.4883, 0.1108, 0.3636], ["Hf", 0.4612, 0.918, 0.5087], ["Hf", 0.0158, 0.737, 0.2875], ["Hf", 0.1696, 0.5722, 0.4792], ["O", 0.2485, 0.044, 0.4622], ["O", 0.5485, 0.6782, 0.4493], ["O", 0.8849, 0.8297, 0.3044], ["Hf", 0.2808, 0.9818, 0.3825], ["O", 0.8031, 0.3174, 0.6633], ["Hf", 0.8544, 0.1084, 0.6936], ["O", 0.1958, 0.0312, 0.6431], ["O", 0.0591, 0.1136, 0.423], ["O", 0.7353, 0.8976, 0.7083], ["Hf", 0.0419, 0.9181, 0.4907], ["O", 0.113, 0.1545, 0.241], ["H", 0.0881, 0.5936, 0.2104], ["H", 0.1595, 0.1194, 0.2656], ["H", 0.5003, 0.4036, 0.2204], ["H", 0.6935, 0.8263, 0.2369], ["H", 0.3498, 0.0735, 0.7357], ["H", 0.8946, 0.8641, 0.8119], ["H", 0.0019, 0.8063, 0.8208], ["H", 0.3968, 0.6183, 0.9186]]}, "structure_after_r2scan": {"lattice_angstrom": [[11.0, 0.0, 0.0], [-5.5, 9.526, 0.0], [0.0, 0.0, 23.652]], "sites_fractional": [["Mo", 0.1179, 0.6567, 0.0662], ["S", 0.7821, 0.3213, 0.9997], ["S", 0.7837, 0.3241, 0.132], ["Mo", 0.2839, 0.9894, 0.0668], ["S", 0.9519, 0.657, 0.9995], ["S", 0.9502, 0.6563, 0.1313], ["Mo", 0.117, 0.1559, 0.0667], ["S", 0.7822, 0.8221, 0.0011], ["S", 0.7877, 0.8248, 0.1328], ["Mo", 0.2817, 0.4871, 0.0675], ["S", 0.9494, 0.1548, 0.0005], ["S", 0.9505, 0.1577, 0.1325], ["Mo", 0.4501, 0.8239, 0.0691], ["S", 0.1178, 0.4893, 0.0002], ["S", 0.1139, 0.4876, 0.1318], ["Mo", 0.4505, 0.3232, 0.0666], ["S", 0.1182, 0.9903, 0.0003], ["S", 0.1168, 0.9889, 0.1327], ["Mo", 0.6188, 0.6562, 0.0685], ["S", 0.2835, 0.323, 0.0007], ["S", 0.2831, 0.321, 0.133], ["Mo", 0.7833, 0.9894, 0.0672], ["S", 0.4517, 0.6572, 0.0047], ["S", 0.4472, 0.6518, 0.1355], ["Mo", 0.6168, 0.1564, 0.0669], ["S", 0.2865, 0.8236, 0.0011], ["S", 0.2818, 0.8231, 0.1336], ["Mo", 0.7843, 0.4895, 0.0654], ["S", 0.4504, 0.1564, 0.0008], ["S", 0.4501, 0.1566, 0.1331], ["Mo", 0.9512, 0.8234, 0.0658], ["S", 0.6166, 0.4911, 0.0006], ["S", 0.6204, 0.4887, 0.1324], ["Mo", 0.949, 0.3225, 0.0658], ["S", 0.6153, 0.9879, 0.0018], ["S", 0.6184, 0.9918, 0.1342], ["O", 0.9446, 0.5471, 0.751], ["O", 0.3094, 0.1281, 0.7468], ["O", 0.6341, 0.9072, 0.5221], ["O", 0.9771, 0.1899, 0.6162], ["O", 0.5254, 0.6417, 0.5994], ["Hf", 0.4226, 0.5803, 0.2588], ["Hf", 0.7011, 0.6271, 0.3046], ["Hf", 0.5805, 0.5051, 0.423], ["N", 0.3224, 0.7256, 0.5398], ["O", 0.3957, 0.7223, 0.3047], ["Hf", 0.9384, 0.678, 0.5866], ["O", 0.3608, 0.6056, 0.8802], ["O", 0.6787, 0.918, 0.3747], ["O", 0.1137, 0.8614, 0.5617], ["O", 0.7345, 0.4609, 0.4506], ["Hf", 0.1815, 0.3704, 0.7252], ["O", 0.0948, 0.6777, 0.6332], ["Hf", 0.5214, 0.4197, 0.5869], ["O", 0.4026, 0.322, 0.4101], ["O", 0.3565, 0.4092, 0.7744], ["Hf", 0.6068, 0.1765, 0.6192], ["O", 0.9375, 0.1248, 0.3384], ["Hf", 0.7473, 0.5983, 0.7722], ["O", 0.6091, 0.2572, 0.2678], ["O", 0.1025, 0.7101, 0.4672], ["Hf", 0.0412, 0.2731, 0.2758], ["O", 0.6194, 0.3139, 0.5561], ["O", 0.902, 0.3204, 0.2494], ["O", 0.5374, 0.3042, 0.6537], ["Hf", 0.4592, 0.334, 0.7269], ["O", 0.3638, 0.7656, 0.6623], ["O", 0.7637, 0.6819, 0.3903], ["O", 0.0545, 0.1166, 0.7057], ["O", 0.024, 0.8566, 0.4047], ["Hf", 0.1744, 0.1882, 0.6124], ["Hf", 0.2456, 0.237, 0.4665], ["Hf", 0.1782, 0.6059, 0.3188], ["O", 0.8719, 0.7147, 0.5081], ["Hf", 0.4781, 0.7413, 0.3847], ["O", 0.2065, 0.8127, 0.3364], ["O", 0.5963, 0.1341, 0.4732], ["O", 0.6217, 0.5847, 0.7097], ["O", 0.7987, 0.2168, 0.5612], ["O", 0.1916, 0.8448, 0.7163], ["Hf", 0.9234, 0.6265, 0.4235], ["N", 0.969, 0.5777, 0.3471], ["O", 0.9693, 0.2809, 0.7477], ["O", 0.4414, 0.8964, 0.4225], ["O", 0.6774, 0.0341, 0.6403], ["O", 0.0888, 0.3989, 0.3448], ["O", 0.7939, 0.2653, 0.3676], ["O", 0.8217, 0.575, 0.2603], ["O", 0.7007, 0.1143, 0.7468], ["O", 0.1531, 0.455, 0.5561], ["Hf", 0.0818, 0.9455, 0.7165], ["Hf", 0.7168, 0.7464, 0.6526], ["O", 0.6347, 0.7286, 0.245], ["N", 0.4862, 0.4338, 0.2607], ["O", 0.9652, 0.4298, 0.4557], ["N", 0.6506, 0.3837, 0.7687], ["Hf", 0.5458, 0.9293, 0.7101], ["Hf", 0.6455, 0.0838, 0.3982], ["O", 0.6455, 0.4354, 0.349], ["N", 0.3177, 0.3606, 0.659], ["O", 0.9214, 0.792, 0.6683], ["Hf", 0.6829, 0.7329, 0.5188], ["O", 0.2708, 0.6253, 0.4045], ["Hf", 0.3201, 0.6044, 0.6064], ["Hf", 0.8004, 0.387, 0.2983], ["Hf", 0.4707, 0.2673, 0.3153], ["O", 0.568, 0.5133, 0.5097], ["Hf", 0.1401, 0.6357, 0.7174], ["Hf", 0.8017, 0.3338, 0.7478], ["N", 0.117, 0.6709, 0.2438], ["N", 0.1385, 0.4808, 0.6657], ["O", 0.8033, 0.877, 0.5837], ["O", 0.4923, 0.7974, 0.7732], ["Hf", 0.7633, 0.323, 0.4959], ["Hf", 0.9818, 0.3884, 0.6047], ["O", 0.1767, 0.3744, 0.4564], ["N", 0.949, 0.8182, 0.791], ["O", 0.8293, 0.1444, 0.4602], ["O", 0.8449, 0.9089, 0.4714], ["Hf", 0.2694, 0.8893, 0.6256], ["O", 0.3265, 0.2803, 0.5493], ["Hf", 0.8454, 0.0574, 0.5372], ["O", 0.4361, 0.0195, 0.5735], ["O", 0.2674, 0.1001, 0.326], ["Hf", 0.8872, 0.9368, 0.3798], ["O", 0.5074, 0.587, 0.3442], ["Hf", 0.4387, 0.6142, 0.8068], ["O", 0.4525, 0.0357, 0.68], ["Hf", 0.9956, 0.2703, 0.4098], ["O", 0.2169, 0.4734, 0.256], ["O", 0.7284, 0.5961, 0.6018], ["O", 0.6276, 0.628, 0.8227], ["O", 0.0615, 0.0944, 0.5335], ["O", 0.2358, 0.5573, 0.767], ["O", 0.9076, 0.4917, 0.5582], ["O", 0.4929, 0.1142, 0.3644], ["Hf", 0.4649, 0.9185, 0.5088], ["Hf", 0.0191, 0.7437, 0.2921], ["Hf", 0.1733, 0.5742, 0.4801], ["O", 0.2519, 0.0448, 0.462], ["O", 0.5531, 0.6792, 0.4492], ["O", 0.8842, 0.8311, 0.3046], ["Hf", 0.2865, 0.9824, 0.3833], ["O", 0.8075, 0.3128, 0.6647], ["Hf", 0.8586, 0.1105, 0.6934], ["O", 0.2002, 0.0327, 0.6421], ["O", 0.0623, 0.1144, 0.4227], ["O", 0.7407, 0.8992, 0.7075], ["Hf", 0.0464, 0.9172, 0.4904], ["O", 0.1132, 0.1592, 0.2395], ["H", 0.0836, 0.5995, 0.2121], ["H", 0.1601, 0.1222, 0.2628], ["H", 0.502, 0.4069, 0.221], ["H", 0.693, 0.829, 0.2425], ["H", 0.3557, 0.0772, 0.7323], ["H", 0.907, 0.8666, 0.8143], ["H", 0.0126, 0.805, 0.8188], ["H", 0.4025, 0.6251, 0.9173]]}, "definitions": "The barrier for holes is the channel's valence edge less the insulator's, and that for electrons is the insulator's conduction edge less the channel's. By our own rule, the glass's valence edge passes over one filled level for every 20 anions, which in oxides usually puts it 0.2 to 0.7 eV under the highest, and with nitrogen can put it further. Its conduction edge passes over up to as many empty levels that are spread over fewer than ten atoms.", "run_times": ["r²SCAN and HSE06 on the channel in our DFT code, 2 runs (3 to 12 atoms): 8 to 30 s each on 16 vCPUs (AMD EPYC, Intel Xeon).", "melt, quench and vibrations of the glass with PET-MAD, 6 runs (99 atoms): 1,754 to 2,446 s each on 4 vCPUs (AMD EPYC).", "r²SCAN relaxation of the glass in our DFT code, 6 runs (99 atoms): 129 to 827 s each on 16 vCPUs (AMD EPYC, Intel Xeon).", "levels of the glass in our DFT code, once with HSE06 and twice with dielectric-dependent PBE0, 6 runs (99 atoms): 423 to 873 s each on 16 vCPUs (AMD EPYC, Intel Xeon).", "melt and quench of the film with PET-MAD, 16 runs (122 atoms): 1,343 to 2,650 s each on 4 vCPUs (AMD EPYC).", "relaxation of the sheet on the film with PET-MAD and D3, 16 runs (158 atoms): 455 to 1,662 s each on 4 vCPUs (AMD EPYC).", "r²SCAN+rVV10 relaxation of the stack in our DFT code, 16 runs (158 atoms): 114 to 162 s each on 16 vCPUs (AMD EPYC)."]}